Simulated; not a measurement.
{"formula": "Li3Ce2ThSe6", "space_group": "C2/m", "property": "altermagnetism and spin splitting", "method": {"name": "r²SCAN", "program": "dft", "known_error": "Its classing of a given order agreed with a second analysis for all 137 antiferromagnets in our tests, so it is as sure as the calculated order and structure."}, "notes": ["These values belong to the calculated collinear order, which may well not be the real one, and another order would have others.", "The values leave out spin–orbit coupling.", "The remaining notes are on the crystal's structure and ground state.", "r²SCAN leaves the 4f electron of trivalent Ce at the Fermi level, which can make an insulator a metal. A partly filled 4f shell has several states in r²SCAN, and a calculation can end in one that is up to 0.1 eV per atom above the lowest.", "r²SCAN can give a metal moments that are too large, or that the real one lacks, and can choose the wrong order."], "caution": "The crystal's structure or ground state is in some doubt; see the notes after the results.", "structure": {"cell": {"a": 7.291, "b": 12.635, "c": 6.982, "beta": 110.36}, "sites": [["Li", "2a", 0, 0, 0], ["Li", "4g", 0, 0.3368, 0], ["Ce", "4h", 0, 0.1672, 0.5], ["Th", "2d", 0, 0.5, 0.5], ["Se", "4i", 0.2599, 0, 0.7602], ["Se", "8j", 0.2492, 0.163, 0.237]], "relaxed_in": "r²SCAN", "starting_structure": "a calculated one from the Alexandria database"}, "values": {"is_altermagnet": false, "largest_spin_moment_within_a_sphere_μB": 1.09}, "ground_state": {"method": "r²SCAN", "program": "dft", "energy_above_hull_meV_per_atom": 38, "magnetic_order": "antiferromagnetic", "kind_of_order_is_decided_in_this_method": false}, "notes_on_the_results": {"notes": ["In the calculated order, spins are opposed in half of the Ce–Ce pairs at 4.20 Å and in none at 4.22 Å. The real crystal's pattern can be another.", "It isn't an altermagnet, since a translation takes one spin's atoms to the other's, which makes the two spins' bands the same at every k-point. None of the orders that were searched is one.", "The remaining notes are on the crystal's structure and ground state.", "The magnetic order is undecided, since the states that were compared may fill their orbitals differently.", "The ground state's Fermi level lies about 0.4 eV above a gap of about 0.4 eV, with 2 electrons between them for every 24 atoms."]}}